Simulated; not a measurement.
{"formula": "ZnIn2SnP4", "space_group": "I-42m", "property": "phonon spectrum", "method": {"name": "harmonic phonons by finite displacements in r²SCAN", "program": "The DFT code for the forces and phonopy 4.13 for the interpolation, with our own scripts for the force constants and sums", "known_error": "In our tests of r²SCAN on insulators without moments, the highest optical frequency at Γ, without any longitudinal shift, was typically 1.3% from the measured one (91 crystals) and the entropy at 298 K 1.2% (62), with nine in ten within about 6 and 4%, but one soft polar mode was 30% too low."}, "notes": ["The force constants are from frozen waves at 4 distinct wavevectors, on a superlattice that is at least 11 Å across.", "The LO–TO splitting is from Born charges and ε∞ found by perturbation theory with r²SCAN.", "The sums over the modes are given whether or not the crystal survives to each temperature, and leave out anharmonicity and thermal expansion.", "An instability between the calculated wavevectors could be missed, as could a weak one to a uniform strain.", "The Debye temperature is that of a Debye spectrum with the same mean frequency, and can lie far from the usual one, which rests on the sound waves.", "The dispersion's lines are in the reciprocal axes of the conventional cell, and run from Γ up to the wave that doubles the primitive cell. A point with * is interpolated, which is least sure for the lowest branches, and can make a real mode imaginary. At ζ = 0 the longitudinal modes have their shift for that direction.", "Wavevectors q are in the reciprocal axes of the conventional cell.", "The values leave out spin–orbit coupling."], "structure": {"cell": {"a": 5.775, "c": 11.587}, "sites": [["Zn", "2a", 0, 0, 0], ["In", "4d", 0, 0.5, 0.25], ["Sn", "2b", 0, 0, 0.5], ["P", "8i", 0.2401, 0.2401, 0.1189]], "relaxed_in": "r²SCAN", "starting_structure": "a calculated one, made by putting other elements into a structure from the Materials Project or the Crystallography Open Database and relaxing it with the learned potential PET-OMat"}, "values": {"has_imaginary_modes": false, "highest_frequency_cm-1": 354, "optical_frequencies_at_gamma_cm-1": [77, 77, 85, 99, 106, 106, 166, 166, 190, 296, 304, 304, 305, 305, 315, 315, 327, 327, 330, 339, 354], "frequencies_at_zone_boundary_cm-1": {"q = (1/2, 1/2, 0)": [56, 57, 63, 65, 66, 76, 95, 99, 146, 152, 174, 177, 298, 303, 307, 309, 310, 313, 319, 321, 333, 337, 341, 349], "q = (0, 0, 1)": [63, 63, 70, 70, 71, 78, 78, 86, 123, 135, 188, 188, 307, 307, 307, 312, 312, 323, 324, 324, 326, 334, 341, 342], "q = (1/2, 0, 1/2)": [65, 72, 77, 79, 84, 85, 106, 107, 127, 139, 161, 162, 298, 300, 306, 309, 313, 318, 319, 321, 342, 343, 346, 348]}, "dispersion_cm-1": {"(ζ, 0, 0)": {"ζ = 0": [0, 0, 0, 77, 77, 85, 99, 106, 106, 166, 166, 190, 296, 304, 305, 305, 314, 315, 325, 327, 330, 339, 344, 354], "ζ = 1/4*": [39, 47, 63, 78, 82, 87, 92, 102, 107, 162, 163, 180, 297, 302, 307, 307, 308, 317, 320, 323, 342, 342, 343, 353], "ζ = 1/2*": [65, 71, 73, 75, 84, 93, 101, 108, 123, 148, 152, 168, 298, 299, 309, 311, 312, 316, 318, 323, 339, 344, 346, 350], "ζ = 3/4*": [68, 71, 73, 77, 78, 81, 86, 94, 128, 138, 170, 179, 303, 303, 311, 313, 314, 315, 321, 325, 333, 340, 341, 343], "ζ = 1": [63, 63, 70, 70, 71, 78, 78, 86, 123, 135, 188, 188, 307, 307, 307, 312, 312, 323, 324, 324, 326, 334, 341, 342]}, "(ζ, ζ, 0)": {"ζ = 0": [0, 0, 0, 77, 77, 85, 99, 106, 106, 166, 166, 190, 296, 304, 305, 305, 314, 315, 325, 327, 330, 339, 344, 354], "ζ = 1/8*": [24, 32, 50, 77, 82, 86, 93, 102, 108, 164, 166, 185, 296, 304, 304, 305, 311, 315, 321, 326, 337, 339, 345, 354], "ζ = 1/4*": [44, 62, 72, 79, 80, 89, 90, 99, 105, 163, 169, 174, 296, 303, 304, 306, 310, 315, 318, 324, 336, 345, 347, 349], "ζ = 3/8*": [57, 63, 68, 69, 79, 79, 85, 101, 127, 164, 170, 175, 296, 303, 306, 308, 311, 313, 319, 321, 335, 341, 342, 350], "ζ = 1/2": [56, 57, 63, 65, 66, 76, 95, 99, 146, 152, 174, 177, 298, 303, 307, 309, 310, 313, 319, 321, 333, 337, 341, 349]}, "(0, 0, ζ)": {"ζ = 0": [0, 0, 0, 77, 77, 85, 99, 106, 106, 166, 166, 190, 296, 304, 304, 305, 315, 315, 327, 327, 330, 333, 348, 354], "ζ = 1/4*": [20, 20, 35, 77, 77, 83, 98, 101, 101, 170, 170, 186, 297, 304, 304, 307, 315, 315, 326, 326, 331, 333, 347, 353], "ζ = 1/2*": [39, 39, 68, 77, 77, 78, 91, 91, 94, 173, 178, 178, 299, 305, 305, 312, 314, 314, 325, 325, 329, 335, 346, 348], "ζ = 3/4*": [55, 55, 73, 74, 74, 82, 82, 88, 100, 154, 185, 185, 304, 307, 307, 313, 313, 320, 325, 325, 325, 339, 340, 344], "ζ = 1": [63, 63, 70, 70, 71, 78, 78, 86, 123, 135, 188, 188, 307, 307, 307, 312, 312, 323, 324, 324, 326, 334, 341, 342]}}, "density_of_states": {"bin_width_cm-1": 20, "percent_of_modes": [0, 1, 4, 15, 12, 4, 2, 4, 9, 1, 0, 0, 0, 0, 4, 24, 10, 12]}, "mean_frequency_cm-1": 212, "mean_frequency_by_element_cm-1": {"Zn": 143, "In": 124, "Sn": 136, "P": 293}, "debye_temperature_of_the_mean_frequency_K": 407, "widest_gap_cm-1": 106, "branch_groups": [{"branches": 12, "range_cm-1": [0, 190], "kinetic_energy_percent": {"In": 44, "Zn": 22, "Sn": 21, "P": 12}}, {"branches": 12, "range_cm-1": [296, 354], "kinetic_energy_percent": {"P": 88}}], "zero_point_energy_meV_per_atom": 39.4, "vibrational_free_energy_meV_per_atom": {"50 K": 39, "100 K": 35, "200 K": 18, "298 K": -9, "600 K": -133, "1000 K": -355}, "vibrational_entropy_J_per_K_mol_atoms": {"50 K": 3.8, "100 K": 10.4, "200 K": 22.0, "298 K": 30.5, "600 K": 47.0, "1000 K": 59.5}, "isochoric_heat_capacity_J_per_K_mol_atoms": {"50 K": 6.7, "100 K": 13.0, "200 K": 20.0, "298 K": 22.4, "600 K": 24.3, "1000 K": 24.7}, "isochoric_specific_heat_at_298_K_J_per_g_K": 0.334, "mean_on_site_force_constant_N_per_m": {"Zn": 99, "In": 147, "Sn": 182, "P": 168}, "rms_displacement_along_one_axis_at_298_K_Å": {"Zn": 0.104, "In": 0.097, "Sn": 0.089, "P": 0.09}, "rms_displacement_along_one_axis_at_0_K_Å": {"Zn": 0.048, "In": 0.04, "Sn": 0.038, "P": 0.049}, "rms_displacement_by_axis_at_298_K_Å": {"Zn": {"c": 0.104, "perpendicular to c": 0.104}, "In": {"c": 0.096, "perpendicular to c": 0.097}, "Sn": {"c": 0.088, "perpendicular to c": 0.09}, "P": {"c": 0.09, "perpendicular to c": 0.09}}}, "ground_state": {"method": "r²SCAN", "program": "dft", "energy_above_hull_meV_per_atom": 8, "magnetic_order": "none"}, "notes_on_the_results": {"notes": ["The optical frequencies at Γ are without the shift of the longitudinal modes, which takes none above the highest.", "The zone's boundary is listed only where a wave doubles the cell. The softest mode there has 83% of its kinetic energy on In and 17% on P, and moves the atoms mostly perpendicular to c. In moves furthest.", "The remaining notes are on the crystal's structure and ground state.", "At its size, the gap in r²SCAN is typically 20 to 40% too narrow, by our tests, and can be under half the real one."]}, "run_times": {"this_property": ["r²SCAN single point, 11 runs (8 atoms, 128 k-points): 10 to 27 s each on 4 vCPUs (AMD EPYC), summing to 3.4 min.", "r²SCAN single point, 24 runs (16 atoms, 64 k-points): 11 to 17 s each on 16 vCPUs (AMD EPYC), summing to 5.2 min.", "r²SCAN DFPT permittivity and Born charges with their ground state (8 atoms, 147 k-points, 8×8×8 k-mesh for the density and further k-points of its own for the field's response): 76 s on 16 vCPUs (AMD EPYC).", "phonopy, phonon spectrum and thermal properties from given force constants (8 atoms): 3 s on 4 vCPUs (AMD EPYC).", "phonopy, phonon density of states from given force constants (8 atoms): 2 s on 4 vCPUs (AMD EPYC).", "phonopy, phonon dispersion from given force constants (8 atoms): 2 s on 4 vCPUs (AMD EPYC).", "Together these used 2.0 vCPU-hours."]}}